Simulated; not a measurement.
{"formula": "Sr2Zr7O16", "space_group": "R-3", "property": "refractive index and optical absorption", "method": {"name": "r²SCAN by independent particles, moved to HSE06's gap, without excitons, local fields, phonons or spin–orbit coupling", "program": "dft", "known_error": "In our tests on 54 crystals with direct gaps over 1.2 eV, it missed the refractive index measured below the gap by 3% on average, while Abbe numbers were about a quarter too high, and absorption near the edge was often only half the measured."}, "notes": ["Coordinates of k are in the reciprocal axes of the conventional cell.", "The remaining notes are on the crystal's structure and ground state.", "The gap in r²SCAN is typically 20 to 30% too narrow, by our tests."], "structure": {"cell": {"a": 6.417, "c": 26.834}, "sites": [["Sr", "6c", 0, 0, 0.3335], ["Zr", "3a", 0, 0, 0], ["Zr", "18f", 0.0016, 0.3715, 0.885], ["O", "6c", 0, 0, 0.2368], ["O", "6c", 0, 0, 0.4283], ["O", "18f", 0.0056, 0.2802, 0.9577], ["O", "18f", 0.0134, 0.2898, 0.1367]], "relaxed_in": "r²SCAN", "starting_structure": "a calculated one from the Materials Project"}, "values": {"refractive_index_at_long_wavelengths": 2.04, "electronic_permittivity": 4.15, "refractive_index_at_589_nm": 2.07, "refractive_index_at_589_nm_by_polarisation": {"across c": 2.06, "along c": 2.11}, "birefringence_at_long_wavelengths": 0.044, "birefringence_at_589_nm": 0.048, "abbe_number": 41, "onset_of_direct_absorption_at_1_per_μm_eV": 5.96, "onset_above_band_gap_eV": 0.29, "onset_of_direct_absorption_at_10_per_μm_eV": 6.12, "direct_absorption_at_589_nm_per_μm": 0, "efficiency_of_an_ideal_solar_cell_0.5_μm_thick_by_direct_absorption_percent": 0.0}, "ground_state": {"method": "r²SCAN", "program": "dft", "energy_above_hull_meV_per_atom": 0, "magnetic_order": "none"}, "notes_on_the_results": {"notes": ["Every transition is moved up by 1.10 eV, which makes the least direct gap 5.83 eV, as in HSE06. The band gap in HSE06 is 5.67 eV, and without phonons nothing is absorbed between the two.", "The transition across r²SCAN's least direct gap, at a point near k = (0.05, 0.15, 1.11), is forbidden or nearly so: its Kane energy 2|p|²/m is under 0.01 eV. The first transition at that point whose mean Kane energy is 1 eV or more lies 1.40 eV higher.", "The polarisations' onsets lie close together: their spread, from where one reaches 1 per μm to where all do, is 0.05 eV.", "Up to 13 eV, the mean ε₂, smoothed, has a peak of 6.7 at 10.2 eV.", "The onsets share the error of HSE06's gap. In our tests on crystals other than halides to which it gave 4 to 6 eV, HSE06 missed 14 measured band gaps by 0.4 eV on average, nearly always too narrow, and 28 edges of absorption by as much, either way."]}, "run_times": {"this_property": ["HSE06 single point with band energies (25 atoms, 25 k-points, bands at 3 k-points): 55 s on 16 vCPUs (AMD EPYC).", "r²SCAN single point with independent-particle optics, 2 runs (25 atoms, 81 k-points): 18 s (1 k-point for the optics, 91 empty bands) and 5.5 min (116 empty bands) on 4 vCPUs (AMD EPYC).", "Together these used 38 vCPU-minutes."]}}